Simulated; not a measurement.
{"formula": "BaSr2Y2Cu2PtO10", "space_group": "Cm", "property": "refractive index and optical absorption", "method": {"name": "r²SCAN by independent particles, moved to HSE06's gap, without excitons, local fields, phonons or spin–orbit coupling", "program": "dft", "known_error": "We have no test on magnets, and in our tests on 54 other crystals with direct gaps over 1.2 eV, it missed the refractive index measured below the gap by 3% on average."}, "notes": ["The onsets share the error of HSE06's gap. In our tests on nine magnetic oxides of copper, HSE06's gap was always wider than the measured one, by 1.4 eV on average.", "The remaining notes are on the crystal's structure and ground state.", "r²SCAN binds monovalent Cu in oxides too weakly against divalent Cu and the metal, by about 0.1 eV for each Cu atom in our test against measurement. So it makes Cu₂O unstable against CuO and Cu, though the real one is stable.", "r²SCAN can choose the wrong magnetic order, or give one to a crystal that really has none."], "caution": "Some of these results are doubtful; see the notes after them.", "structure": {"cell": {"a": 12.286, "b": 5.685, "c": 7.358, "beta": 105.44}, "sites": [["Ba", "2a", -0.0008, 0, -0.0003], ["Sr", "2a", 0.1498, 0, 0.5272], ["Sr", "2a", 0.2979, 0, 0.0523], ["Y", "2a", 0.4597, 0, 0.6546], ["Y", "2a", 0.8386, 0, 0.4002], ["Cu", "2a", 0.5635, 0, 0.3302], ["Cu", "2a", 0.7353, 0, 0.7245], ["Pt", "2a", 0.6481, 0, 0.0279], ["O", "2a", 0.4771, 0, 0.9811], ["O", "2a", 0.8152, 0, 0.0732], ["O", "4b", 0.1328, 0.2703, 0.8111], ["O", "4b", 0.1695, 0.2706, 0.2458], ["O", "4b", 0.3246, 0.2637, 0.6464], ["O", "4b", 0.474, 0.2358, 0.4069]], "relaxed_in": "r²SCAN", "starting_structure": "a calculated one from the Materials Project"}, "values": {"refractive_index_at_long_wavelengths": 2.02, "electronic_permittivity": 4.07, "refractive_index_at_589_nm": 2.06, "refractive_index_at_589_nm_by_polarisation": {"at 44° from c": 2.02, "along b": 2.03, "at 29° from a": 2.14}, "birefringence_at_long_wavelengths": 0.104, "birefringence_at_589_nm": 0.123, "abbe_number": 31, "onset_of_direct_absorption_at_1_per_μm_eV": 3.68, "onset_above_band_gap_eV": 0.17, "onset_of_direct_absorption_at_10_per_μm_eV": 5.27, "direct_absorption_at_589_nm_per_μm": 0, "efficiency_of_an_ideal_solar_cell_0.5_μm_thick_by_direct_absorption_percent": 0.6}, "ground_state": {"method": "r²SCAN", "program": "dft", "energy_above_hull_meV_per_atom": 14, "magnetic_order": "ferrimagnetic"}, "notes_on_the_results": {"notes": ["Every transition is moved up by 2.06 eV, which makes the least direct gap 3.68 eV, as in HSE06. The band gap in HSE06 is 3.51 eV, and without phonons nothing is absorbed between the two.", "The transition across r²SCAN's least direct gap, at Γ, is weak: its Kane energy 2|p|²/m is 0.05 eV, as a mean over polarisations. The first transition at that point whose mean Kane energy is 1 eV or more lies 2.81 eV higher.", "Up to 11 eV, the mean ε₂, smoothed, has peaks of 0.74 at 4.8 eV, 1.4 at 5.5 eV, 5.3 at 7.0 eV and 4.8 at 8.8 eV.", "The shift exceeds the gap that it corrects, so the strength of the absorption near the edge is uncertain. Where that absorption is strong, the index is uncertain too, even at long wavelengths. In a magnet one shift for all transitions is crude, and those within an ion's own shell, which colour many such crystals, are missing. If p, d or f levels of Pt form a band edge, spin–orbit coupling mixes them, which can brighten a weak or forbidden transition, though not one that parity forbids.", "The remaining notes are on the crystal's structure and ground state.", "Its opposed Cu moments are equal, as in an antiferromagnet, and it counts as ferrimagnetic only because no symmetry relates their sites.", "Without a U, the gap in r²SCAN of a compound with moments on an open d shell can be several times too narrow."]}, "run_times": {"this_property": ["HSE06 single point with band energies (18 atoms, 30 k-points, bands at 6 k-points, spin-polarised): 81 s on 16 vCPUs (AMD EPYC).", "r²SCAN single point with independent-particle optics, 2 runs (18 atoms, 240 k-points, spin-polarised): 1.7 min (1 k-point for the optics, 56 empty bands) and 12 min (84 empty bands) on 16 vCPUs (AMD EPYC).", "Together these used 3.9 vCPU-hours."]}}